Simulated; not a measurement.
{"formula": "YIr3Al2", "space_group": "P6/mmm", "property": "orbital make-up of the electronic states", "method": {"name": "r²SCAN, with Löwdin's projections of the states", "program": "our DFT code", "known_error": "In our tests on 61 crystals, our DFT code and VASP agreed within 0.05 eV on a centre and 1 point on a share nine times in ten, but another choice of orbitals often changes a share by 10 to 60% of itself, and typically moves a centre by 0.1 eV, or by 0.3 for an early metal's d and 0.7 for a metal's p."}, "notes": ["Our DFT code projects the states on free atoms' orbitals, made orthogonal by Löwdin's method, and our own script averages over energy, so counts and shares are approximate.", "A shell's centre is the mean energy of the middle 80% of its filled states, over all its element's atoms, and its marks are the means around their 10% and 90% points. Its count includes its share of the bonds, so a formally empty shell has one too.", "Energies are from the Fermi level, and states are counted down to −12 eV, or −17 for Y 4d and Al 3p. A shell may have gaps between its marks, so its centre is a mean and needn't be a level. Weight in a distant band can pull a mark far out, and the centre too.", "Densities of states are of both spins, and are converged to about 5%, except beside narrow peaks and in dips. Those at the Fermi level are averaged over about 0.1 eV, so beside a steep edge they take in its tail.", "The rest of the states lies in shells that aren't named, such as most elements' outer s, or in no orbital, as between the atoms. Most metals' empty p shells aren't projected on, so their neighbours' counts and shares take in part of that weight.", "The d shell of Y is wide enough to take in part of the neighbours' states, so its weight in the filled states and at the Fermi level can be too high.", "These states are calculated without spin–orbit coupling, which would split Ir 5d."], "values": {"filled_shells": {"Y 4d": {"electrons_per_atom": 2.0, "centre_eV": -2.48, "lower_mark_eV": -6.1, "upper_mark_eV": -0.4}, "Ir 5d": {"electrons_per_atom": 8.1, "centre_eV": -2.83, "lower_mark_eV": -5.3, "upper_mark_eV": -0.8}, "Al 3p": {"electrons_per_atom": 2.1, "centre_eV": -3.95, "lower_mark_eV": -7.1, "upper_mark_eV": -0.9}}, "states_at_the_fermi_level_per_eV_per_atom": 0.51, "mean_states_per_eV_per_atom_in_ranges_from_the_fermi_level": {"−1.5 to 0 eV": 0.89, "−0.3 to 0 eV": 0.61, "0 to 0.3 eV": 0.46, "0 to 1.5 eV": 0.32}, "shares_at_the_fermi_level_percent": {"Ir 5d": 56, "Y 4d": 18, "Al 3p": 14, "the rest": 12}, "states_at_the_fermi_level_per_eV_per_atom_of_its_element": {"Y 4d": 0.54, "Ir 5d": 0.57, "Al 3p": 0.22}}, "structure": {"cell": {"a": 5.534, "c": 3.812}, "sites": [["Y", "1a", 0, 0, 0], ["Ir", "3g", 0.5, 0, 0.5], ["Al", "2c", "1/3", "2/3", 0]], "relaxed_in": "r²SCAN", "starting_structure": "a calculated one from the Alexandria database"}, "ground_state": {"method": "r²SCAN", "program": "our DFT code", "energy_above_hull_meV_per_atom": 100, "magnetic_order": "none"}, "notes_on_the_results": {"notes": ["Within 1.5 eV of the Fermi level the density of states, per eV and atom and averaged over about 0.1 eV, is highest (1.23) at −1.05 eV. Within 1.5 eV of the Fermi level it is lowest (0.26) at +1.10 eV."]}, "run_times": {"this_property": ["Our DFT code, r²SCAN single point with density of states (6 atoms, 576 k-points, 3,332-point k-mesh for the density of states): 44 s on 4 vCPUs (Intel Xeon)."]}}